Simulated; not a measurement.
{"film": "amorphous In–Ga oxide (In:Ga = 3:1)", "defect": "one added Cl", "series": "Added Cl atoms in amorphous In–Ga oxide (In:Ga = 3:1), from site to site", "method": "Plane-wave PAW DFT in our DFT code, at the one k-point (¼, ¼, ¼) and at the film's own fixed lattice. r²SCAN found the structures, with the middle of a smooth cutoff at 330 eV in the searches and then at 540 eV. HSE06, DD-PBE0 and HISS are single points at those structures, at 510 eV. DD-PBE0 has 1/ε∞ = 0.255 of exact exchange, by the film's calculated ε∞, and HISS is a double range-separated hybrid. An even number of electrons was relaxed without spin, and then tested for a lower magnetic state in r²SCAN, but not in the hybrids. \"HSE06, relaxed\" is no single point, but has each structure converged again in HSE06. At each charge DFT relaxed starting structures about the site. Where a first round of those gave a form of the wanted sort, with an even number of electrons, a learned potential proposed more. The lowest form of that sort was taken, which needn't be the lowest in the cell. Where hops were searched, it then settled, step by step, into any lower minimum that it reaches with its charge kept, either over less than 0.2 eV or, if that minimum is no hop away, by a way no higher than its lowest hop. The film wasn't annealed about it. Only the ion Cl⁻ was searched, between the film's atoms or in the place of an O that it pushes out. The first starts lay within about 3.5 Å of the chosen O, and were followed wherever they relaxed to. A formation energy has the Fermi level at the same method's conduction edge, counts Cl from ½Cl₂ at rest, and has Kumagai and Oba's correction for a charge's images. The edges are from a 2×2×2 mesh through Γ. Electrons that spread over more than a quarter of the atoms are the band's, and give no value. Atoms' charges and spins, lengths and harmonic wavenumbers are r²SCAN's, the last with all but the defect's own atoms held. A free energy adds the ideal gases, those atoms' modes and an O₂'s spin states, less the chosen O's three modes for each O of the film that those atoms include or replace, and no other change in the film's vibrations or edges. To see whether the glass itself had relaxed, each of r²SCAN's forms was undone and relaxed, which can miss a gain. A form one hop away wasn't, and may include one. It's the end of a hop that was recorded, and others may end lower. In, Ga and Zn count as bonded to O, F or N within 2.65, 2.35 and 2.5 Å, and to Cl within 0.35 more. Two anions are bonded within 2.1 Å, or 2.3 with Cl. A metal's count of O leaves out an added O₂. Its bond to O is broken or made if it passes that length by 0.15 Å on both sides. Coordinates are in Å from the middle of the defect's anions, or from the O that has most of a lone hole, as are a form's distances to the chosen site and to other forms. The film's change leaves out any atom that is added or taken out, with its bonds.", "film's_making": "The film is modelled by 8 cubic, periodic and stoichiometric cells of 180 atoms, with no surface and no hydrogen of their own. A learned potential cooled each from a melt, at 10 K/ps from 1,900 to 700 K, at no pressure. r²SCAN relaxed the cells to zero pressure, though a cube keeps a shear stress of about 1 GPa, and aged them: it put a vacancy (neutral, and +2) or a proton at each O, or a hydride beside each metal atom, relaxed, undid that and relaxed again, and kept any form that was over 0.04 eV lower with no O–O or metal–metal bond. A wider search can still find lower ones. A sputtered or ALD film isn't made so, and its structure may differ.", "known_errors": "At 30 sites of ten such defects in three compositions, r²SCAN's search was repeated with up to twice the starts and other random shakes. Of their 55 forms, 51 kept their energy within 0.05 eV. The other four differed by 0.3 to 0.5 eV (20 to 35% of r²SCAN's mean gap), two each way, so a search can miss a lower form. In cells four times as large, relaxed again in r²SCAN at the lower cutoff and with no new search, 55 formation energies moved by 0.13 eV, and 39 levels by 0.12 (root mean squares; both about 9% of that gap). Those of charged added O, of two holes and of two trapped electrons moved by up to 0.5. At the same structures, 16 r²SCAN levels differed in VASP by 0.04 eV, and 47 formation energies by 0.08 (root mean squares; 3 and 6% of that gap).", "lab_check": "No energy or level of this defect in an amorphous film was compared with a measurement, so those and their trends with composition are unchecked. In crystals, the enthalpies of making ZnCl₂, GaCl₃ and InCl₃ from their metals' oxides and Cl₂, with O₂ given off, were compared with measured ones, at 298 K and with r²SCAN's harmonic modes. HSE06's were 0.06 eV off for each Cl (a root mean square; 25% of these small enthalpies), within our bar of 0.2 eV, r²SCAN's 28%, DD-PBE0's 24% and HISS's 9%. HSE06's changes between metals were off by 12% of the measured changes, within our bar of 50%. None has dispersion, which would lower these open crystals, so errors may cancel there. HSE06's gap of amorphous InGaZnO₄ is 21% under measured ones, and DD-PBE0's and HISS's are 8 to 9% over.", "cell": {"atoms": "In54 Ga18 O108", "side_Å": 13.25, "film's_density_g/cm³": 6.51}, "site": "cell 8, site 91, an O that was chosen at random, apart from its cell's others", "cell's_gap_eV": {"r²SCAN": 1.32, "HSE06": 2.29, "DD-PBE0": 3.03, "HISS": 3.22, "HSE06, relaxed": 2.32}, "calculated_static_permittivity_in_the_correction": 15.0, "charges": [{"charge": "−1", "starting_structures": "45", "it_is": "a chloride ion", "its_anions": [{"atom": "Cl", "its_metals_(and_how_many_O_each_has)": "In at 2.47 Å (3 O), In at 2.64 Å (5 O), Ga at 2.69 Å (4 O)", "Bader_charge_e": -0.64}], "from_the_chosen_site_Å": 5.22, "film's_change": {"furthest_move": "O by 3.43 Å", "move_over_0.5_Å": "4 O and 1 In", "bonds_broken": "2 In–O and 3 Ga–O", "bonds_made": "3 In–O and 1 Ga–O"}, "atoms_within_3.5_Å_xyz": "Cl 0.00 0.00 0.00; In -1.98 0.15 1.47; In 1.46 2.06 -0.77; Ga 1.18 -2.40 0.25; O 2.58 -1.21 0.54; Ga -0.64 0.09 -2.94; O -1.75 1.29 -2.11; O 0.15 -2.97 -1.13; O -1.82 -1.28 -2.32; In 2.42 0.10 2.14; O 0.14 3.20 0.41; O 0.59 0.28 3.17; O 0.69 1.64 -2.76; O 0.58 -2.64 2.01; O -2.40 -1.81 1.57; O 2.67 1.88 1.00", "its_own_atoms'_wavenumbers_cm⁻¹": [265, 202, 157], "formation_energy_eV": {"r²SCAN": 0.37, "HSE06": 0.47, "DD-PBE0": 0.11, "HISS": -0.23, "HSE06, relaxed": 0.44}, "of_which_the_images'_correction_in_r²SCAN_eV": 0.09, "to_add_for_a_free_energy_eV": {"against": "1 bar of Cl₂", "100 °C": 0.35}}], "note_on_the_runs": "A run of rough relaxations has up to four, with the time of all and the steps of the longest.", "run_times": ["rough r²SCAN relaxations of a search, in our DFT code, 14 runs (180 to 181 atoms): 184 to 1,344 s each on 4 vCPUs (AMD EPYC, Intel Xeon).", "relaxations with a learned potential, and not DFT (181 atoms): 10 s on one shared H100.", "r²SCAN relaxation and single point, in our DFT code, 2 runs (180 to 181 atoms): 183 to 222 s each on 8 vCPUs (AMD EPYC).", "single points in HSE06, DD-PBE0, HISS, with the search for lower states, in our DFT code, 2 runs (180 to 181 atoms): 55 to 62 s each on one H100.", "HSE06 relaxation and single point, in our DFT code, 2 runs (180 to 181 atoms): 27 to 33 s each on one H100.", "r²SCAN force constants by finite differences, in our DFT code, 2 runs (180 to 181 atoms): 359 to 424 s each on 8 vCPUs (AMD EPYC 9755, Intel Xeon).", "the molecule Cl₂ in each method, with its modes, in our DFT code (2 atoms): 215 s on 8 vCPUs (AMD EPYC 9755).", "rough r²SCAN relaxations of a search, in our DFT code (180 atoms): 46 s on 8 vCPUs (AMD EPYC).", "single points in r²SCAN, HSE06, DD-PBE0, HISS, with the search for lower states, in our DFT code (180 atoms): 147 s on one H100.", "single points in HSE06, with the search for lower states, in our DFT code (180 atoms): 44 s on one H100."]}